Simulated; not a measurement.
{"formula": "ZrV2", "space_group": "Fd-3m", "property": "electron–phonon coupling and superconductivity", "method": {"name": "An attempt at harmonic phonons and their coupling to the electrons by linear response in r²SCAN, without spin–orbit coupling", "program": "dft", "known_error": "In our tests, several metals that have been made had an imaginary phonon in PBEsol, and of the 48 that didn't, three had one in r²SCAN."}, "notes": ["The run wasn't on the structure given, but on the one to which it relaxes again in r²SCAN without moments.", "The remaining notes are on the crystal's structure and ground state.", "A real form can lie above another if it is made at high pressure or temperature. DFT can also misrank two forms, as r²SCAN puts rutile above anatase, and hcp Co above bcc.", "r²SCAN can give a metal moments that are too large, or that the real one lacks, and can choose the wrong order."], "caution": "The crystal's structure or ground state is in some doubt; see the notes after the results.", "values": {"electron_phonon_coupling_lambda": null, "superconducting_temperature_K": null}, "structure": {"origin_choice": 2, "cell": {"a": 7.42}, "sites": [["Zr", "8a", 0.125, 0.125, 0.125], ["V", "16d", 0.5, 0.5, 0.5]], "relaxed_in": "r²SCAN", "starting_structure": "a measured one from the Crystallography Open Database"}, "ground_state": {"method": "r²SCAN", "program": "dft", "energy_above_hull_meV_per_atom": 63, "magnetic_order": "antiferromagnetic", "kind_of_order_is_decided_in_this_method": false}, "notes_on_the_results": {"notes": ["No value is given. The ground state has moments, which a run in PBEsol didn't keep, and this calculation is of the crystal without them.", "In r²SCAN it has an imaginary harmonic phonon, of 6.1i meV at q = (0.5, 0.5, 0) in the reciprocal axes of the cell that is given. The crystal may distort, or be held by its atoms' own motion, or the functional may be wrong. In that phonon, V has 89% of the atoms' mean square displacement and Zr 11%. Of the mean square motion between V and its nearest neighbours (V), 32% is along the bonds and the rest across them.", "The remaining notes are on the crystal's structure and ground state.", "Another structure of this formula, one from the Materials Project in space group P6_3/mmc, lies 15 meV per atom below the crystal.", "The magnetic order is undecided, since the lowest states are too close to rank with confidence.", "In its magnetic order, a distortion strains the crystal by up to 0.3%, which is averaged out in the structure that is given."]}, "run_times": {"this_property": ["r²SCAN single point, 2 runs (6 atoms): 5 s (5×5×5 k-mesh) and 6 s (1,024 k-points) on 4 vCPUs (Intel Xeon).", "r²SCAN relaxation (6 atoms, 7×7×7 k-mesh, 6 steps): 9 s on 4 vCPUs (Intel Xeon).", "r²SCAN DFPT electron–phonon coupling with its ground state, Boltzmann resistivity and Eliashberg equations, stopped early after an imaginary phonon (6 atoms, 432 k-points, 16-point q-mesh): 64 s on 16 vCPUs (Intel Xeon).", "Together these used 18 vCPU-minutes."]}}